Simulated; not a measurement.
{"formula": "ReBrCl3", "space_group": "C2/m", "property": "magnetic ground state among collinear orders", "method": {"name": "r²SCAN+rVV10", "program": "dft", "known_error": "On insulators without a U in our tests, it told rightly whether a magnet has a net moment or is an antiferromagnet in 124 of 135, missed measured ordered moments by 0.4 μB on average, and gave an order to 9 of 22 that really have none. Its competing phases and elements may have used any of our builds. Put on one zero, their energies agreed within 0.13 meV per atom in nine of ten, but about one magnetic run in fifty ended in another state."}, "notes": ["The moments are spins alone, and a site's is that within a sphere whose radius is about 0.4 of its atom's shortest bond. That holds only a third to three quarters of a 4d or 5d ion's spin.", "A label such as Cl2 counts that element's sites, in the structure's order.", "The values with spin–orbit coupling rest on a further run, with no atom moved and the spins started along c. All the others leave it out.", "The crystal's structure is within 0.1 Å of space group Immm.", "Without a U, the gap in r²SCAN+rVV10 of a compound with moments on an open d shell can be several times too narrow.", "With spin–orbit coupling a gap in r²SCAN+rVV10 is usually too narrow, so it needn't be nearer the real one than the gap without.", "The magnetic orders were compared without spin–orbit coupling, which is strong on Re, and can change which is lowest."], "caution": "Some of these results are doubtful; see the notes after them.", "values": {"magnetic_order": "antiferromagnetic", "kind_of_order_is_decided_in_this_method": true, "net_moment_μB_per_formula_unit": 0.0, "site_moments_μB": {"Re": [0.99, -0.99], "Cl2": [0.11, -0.11]}, "with_spin_orbit": {"sizes_of_spin_moments_μB": {"Re": 0.95}}, "without_it_on_the_same_k_points": {"sizes_of_spin_moments_μB": {"Re": 0.99}}, "list_of_orders": [{"order": "the ground state's order (spins opposed in all of the Re–Re pairs at 2.59 Å, all at 3.92 Å and half at 6.11 Å)", "energy_meV_per_magnetic_atom": -58}, {"order": "spins opposed in all of the Re–Re pairs at 2.59 Å, all at 3.92 Å and all at 6.11 Å", "energy_meV_per_magnetic_atom": -57}, {"order": "spins opposed in all of the Re–Re pairs at 2.59 Å, none at 3.92 Å and half at 6.11 Å", "energy_meV_per_magnetic_atom": -57}, {"order": "spins opposed in all of the Re–Re pairs at 2.59 Å, all at 3.92 Å and none at 6.11 Å", "energy_meV_per_magnetic_atom": -56}, {"order": "parallel spins (0.6 μB on Re)", "energy_meV_per_magnetic_atom": 0}]}, "structure": {"cell": {"a": 12.011, "b": 6.563, "c": 7.945, "beta": 130.86}, "sites": [["Re", "4g", 0, 0.203, 0], ["Br", "4i", 0.3111, 0, 0.8162], ["Cl", "4i", 0.2121, 0, 0.2067], ["Cl", "8j", 0.0035, 0.2352, 0.2915]], "relaxed_in": "r²SCAN+rVV10", "starting_structure": "a calculated one, made by putting other elements into a structure from the Materials Project or the Crystallography Open Database and relaxing it with the learned potential PET-OMat"}, "ground_state": {"method": "r²SCAN+rVV10", "program": "dft", "energy_above_hull_meV_per_atom": 4}, "notes_on_the_results": {"notes": ["By their coarse meshes of k-points, the list's energies can be several meV off.", "Spins are opposed in all of the Re–Re pairs at 2.66 Å.", "This is the lowest state found from 15 collinear starts. The list's distances and energies, per Re, are from rougher runs with fewer k-points, on the structure relaxed from parallel spins. With the two compared states relaxed and with the full k-points, this state lies 69 meV per Re below parallel spins. The list leaves out further states, from −6.4 up."]}}